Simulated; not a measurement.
{"formula": "V5Ru6Ga", "space_group": "Cmmm", "property": "electric field gradients and quadrupole couplings", "method": {"name": "r²SCAN", "program": "dft", "known_error": "In our tests on 74 crystals, none a known magnet or with a U, 83 quadrupole couplings lay typically 10% from the measured ones, but small ones can be far off, and in four salts with nearly degenerate d orbitals Fe's Mössbauer splittings were mostly 1.6 to 3 times too large."}, "notes": ["The gradients are for atoms at rest. Vzz is the tensor's principal value of largest size. A coupling is the size of eQVzz/h, for the isotope's tabulated quadrupole moment Q (Stone, IAEA, INDC(NDS)-0833, 2021). A site's number counts its element's sites in the structure's order.", "The gradients are those of the magnetic state, whose order, uneven filling of the orbitals or slight distortion can give a site a gradient or an asymmetry that the structure's symmetry forbids. Where it makes a site's atoms differ, the largest is given. An NQR line leaves out the hyperfine field of that order, which would split it.", "The remaining notes are on the crystal's structure and ground state.", "r²SCAN can give a metal moments that are too large, or that the real one lacks, and can choose the wrong order."], "caution": "Some of these results are doubtful; see the notes after them.", "values": {"sites": {"V1": {"Vzz_1e21_V_per_m2": 2.5, "asymmetry": 0.41, "isotope": "51V", "quadrupole_coupling_size_MHz": 3.14, "highest_NQR_line_MHz": 0.661}, "V2": {"Vzz_1e21_V_per_m2": 0.4, "asymmetry": 0.24, "isotope": "51V", "quadrupole_coupling_size_MHz": 0.506, "highest_NQR_line_MHz": 0.108}, "V3": {"Vzz_1e21_V_per_m2": -1.16, "asymmetry": 0.54, "isotope": "51V", "quadrupole_coupling_size_MHz": 1.46, "highest_NQR_line_MHz": 0.303}, "Ru1": {"Vzz_1e21_V_per_m2": -0.49, "asymmetry": 0.5, "isotope": "101Ru", "quadrupole_coupling_size_MHz": 5.42, "highest_NQR_line_MHz": 1.56}, "Ru2": {"Vzz_1e21_V_per_m2": 0.43, "asymmetry": 0.42, "isotope": "101Ru", "quadrupole_coupling_size_MHz": 4.76, "highest_NQR_line_MHz": 1.38}, "Ga": {"Vzz_1e21_V_per_m2": 0.39, "asymmetry": 0.19, "Vzz_axis": "along c", "isotope": "69Ga", "quadrupole_coupling_size_MHz": 1.6, "highest_NQR_line_MHz": 0.805}}}, "structure": {"cell": {"a": 4.213, "b": 12.733, "c": 5.988}, "sites": [["V", "2a", 0, 0, 0], ["V", "4i", 0, 0.3294, 0], ["V", "4j", 0, 0.3351, 0.5], ["Ru", "4l", 0, 0.5, 0.2483], ["Ru", "8n", 0, 0.166, 0.2527], ["Ga", "2d", 0, 0, 0.5]], "relaxed_in": "r²SCAN", "starting_structure": "a calculated one from the Alexandria database"}, "ground_state": {"method": "r²SCAN", "program": "dft", "energy_above_hull_meV_per_atom": 15, "magnetic_order": "ferromagnetic"}, "notes_on_the_results": {"notes": ["At Ga, a coarser mesh of k-points changes the gradient by 5%.", "By Löwdin's projections, Ga's p orbital along the axis of Vzz holds 0.88 electrons, and the two across it 0.89 each on average. These counts move charge from anions to cations, so they compare only between sites with like neighbours, and to about 0.03 electron. In our tests an imbalance of under 0.2 electron followed the gradient poorly.", "At V1, V2, V3, Ru1 and Ru2, a coarser mesh of k-points may change the gradient by up to a quarter, or by 0.04 × 10²¹ V/m² where it is small."]}, "run_times": {"this_property": ["r²SCAN single point with electric field gradients, 2 runs (12 atoms, spin-polarised): 37 s (540 k-points) and 77 s (1,152 k-points) on 16 vCPUs (AMD EPYC).", "r²SCAN single point (12 atoms, 576 k-points, spin-polarised): 59 s on 16 vCPUs (AMD EPYC).", "Together these used 46 vCPU-minutes."]}}